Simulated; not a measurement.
{"formula": "Nb3Ir", "space_group": "Pm-3n", "property": "sound speeds, the Debye temperature, and rough estimates of the thermal conductivity", "method": {"name": "Christoffel's equation for sound, starting from the crystal as relaxed in r²SCAN", "program": "dft", "run_in": "r²SCAN", "by_quantity": ["Debye temperature, longitudinal speed of sound, transverse speed of sound: r²SCAN, from the elastic constants"], "in_general": "The elastic constants, from strained cells in the ground state's own method, give the speeds and the Debye temperature. Cahill's model gives the conductivity of a glass, and Slack's formula a rough one for the crystal, with no scattering calculated and the anharmonicity guessed from Poisson's ratio. In our test on 51 measured crystals, with r²SCAN's elastic constants, Slack's was typically off by a factor of 2.6, either way. The ground state's own program gives the stresses. Our own scripts fit the elastic constants to them, and apply the published formulas."}, "values": {"longitudinal_sound_speed_of_a_polycrystal_in_km/s": 5.77, "shear_sound_speed_of_a_polycrystal_in_km/s": 3.11, "Debye_mean_of_the_sound_speeds_in_km/s": 3.44, "highest_sound_speed_in_any_direction_in_km/s": 6.26, "lowest_sound_speed_in_any_direction_in_km/s": 2.74, "acoustic_impedance_of_a_polycrystal_in_MRayl": 66.1, "Debye_temperature_from_the_elastic_constants_in_K": 398, "least_lattice_thermal_conductivity_at_300_K_by_Cahill's_model_in_W/(m_K)": 0.89, "lattice_thermal_conductivity_at_300_K_by_Slack's_formula_in_W/(m_K)": null}, "structure": {"cell": {"a": 5.149}, "sites": [["Nb", "6c", 0.25, 0, 0.5], ["Ir", "2a", 0, 0, 0]], "relaxed_in": "r²SCAN", "starting_structure": "a measured one from the Crystallography Open Database"}, "notes_on_the_results": {"notes": ["Sound, from the elastic constants by the DFT code's r²SCAN: in a polycrystal 5.77 km/s lengthwise and 3.11 in shear, from a bulk modulus of 234 GPa, a shear modulus of 111 GPa and a density of 11.46 g/cm³. Its acoustic impedance is 66.1 MRayl.", "The three waves' speeds in km/s are 6.26, 2.74 and 2.74 along a. Over all directions they range from 2.74 to 6.26.", "Debye temperature: 398 K, from a mean speed of 3.44 km/s, which is over the single crystal's directions and weights the slowest waves most.", "Cahill's model gives 0.89 W/(m K) at 300 K for the conductivity that its lattice would have as a glass, which is roughly the least that it could have.", "In r²SCAN it is a metal, whose electrons carry and scatter heat, so Slack's estimate is left out."]}, "run_times": {"this_calculation": ["r²SCAN relaxation in a fixed cell for the elastic constants, 2 runs (8 atoms, 13×13×13 k-mesh, 4 steps): 35 to 49 s each on 16 vCPUs (AMD EPYC)."]}}